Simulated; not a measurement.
{"material": "amorphous SiO₂/largely crystalline HfO₂ with an oxide layer of 50% Ga and 50% In", "family": "dipole layers between amorphous silica and largely crystalline hafnia", "design": {"dopant": "Ga", "codopant": "In", "share": 50}, "added_cations_1e14_per_cm2": {"Ga": 3.63, "In": 3.63}, "method": "Learned potentials made this structure. NEP89 quenched the two films, and PET-MAD relaxed them, and then, with every mass set to 25 u, melted the middle of the stack at 5000 K, held it at 3200 K for 4.5 ps, cooled it to 1400 K in 9 ps and then to 100 K, and relaxed it. r²SCAN at 500 eV (PAW, Γ point, dipole correction) then relaxed it for up to 12 steps, towards 0.12 eV/Å. Atoms tagged 0 stayed where the potentials put them, and those tagged 2 moved as one body. The undoped stacks' and crystalline oxides' values were calculated beforehand in the DFT code, with the same PAW files. A threshold shift is the vacuum step of a blank, which is the same stack with a layer of HfO₂, less this stack's.", "check_against_measurements": "This method missed its check: for six elements, differences between mean shifts were 0.32 V off, where 0.25 was allowed and predicting no change gives 0.44. That supports a large change's direction, and not its size. The other quantities are unchecked. No measured shift was compared for Ga. No measured shift was compared for In.", "limits": "There is no silicon channel, gate metal or fixed charge, and the layer was put at the interface by hand. The potentials have no explicit long-range electrostatics. PET-MAD's energies favour large dipoles more than r²SCAN's do, so it probably exaggerates differences between layers. The slab's free faces can set its gap. The melt's height is fixed by an assumed volume for each oxide, which the added thickness mostly repeats.", "note": "This is one small glass. Its step scatters from glass to glass by 0.6 to 1.2 V, depending on the layer, so only the mean of many is a prediction. A state's shares are as the DFT code divides it among the atoms, and another division would give other shares.", "zero_of_the_shifts": "The blank only adds HfO₂ to HfO₂, which should shift nothing, yet its vacuum step lies 0.26 ± 0.05 V from that of the stack with no layer, for an unknown cause. So the zero of these shifts is unsure by about that much, and those from the blank were mostly more negative than the measured ones. This layer's mean shift is negative from the blank and positive from the stack with no layer, so the calculation doesn't show which way it moves a threshold.", "threshold_shift_of_all_cells_V": {"mean": -0.091, "standard_error": 0.069, "cells": 128, "mean_from_the_stack_with_no_layer": 0.173}, "r2SCAN": {"vacuum_step_hafnia_less_silica_eV": -1.917, "slab_gap_eV": 2.847, "highest_filled_state_shares": {"O": 0.94, "Si": 0.01, "Hf": 0.01, "In": 0.01, "Ga": 0.04}, "lowest_empty_state_shares": {"O": 0.54, "Si": 0.02, "Hf": 0.08, "In": 0.31, "Ga": 0.05}, "threshold_shift_V": 0.357, "largest_force_left_eV_per_angstrom": 0.142, "dopants": {"Ga": {"effective_coordination_number": 3.89, "oxygen_bond_angstrom": 1.854, "share_of_its_oxygens_on_Si": 0.57, "share_of_its_oxygens_on_Hf": 0.36}, "In": {"effective_coordination_number": 4.72, "oxygen_bond_angstrom": 2.138, "share_of_its_oxygens_on_Si": 0.28, "share_of_its_oxygens_on_Hf": 0.67}}, "Si_O_Si_bridges": 43, "oxygens_on_one_Si": 10, "O_O_bonds": 0}, "structure_from_the_learned_potentials": {"cell_angstrom": [10.5, 10.5, 29.0], "elements": "O O Si O O O O Si Si O O Si O O O Si O O Si Si Si O O Si O O O Si O O Si Si O O O O O Si Si O O O Si Si O O Si O O Si O O O O O O O O O Si O Si Si O O O O Si Si O O Si O Hf O Hf O Hf Hf O O Hf Hf O O O O Hf O O O O O O O Hf O Hf O Hf O Hf O O Hf O O Hf O O O Hf O Hf O O O O O Hf O O O Hf O O O O Hf Hf O Hf Hf Hf O O O Hf O O O O O Hf O O O In O O O O O O Ga Ga Ga Ga O In O In In O", "tags": "01110100010100111001001000001100110001001010111011101010000110101111011111221112112122221122211211111212211122222222111112111212122112122221122211111111111111111111", "positions_angstrom": [[2.293, 9.936, 7.375], [7.848, 0.012, 10.13], [5.398, 10.013, 12.196], [3.368, 4.596, 11.429], [10.026, 10.475, 7.58], [0.508, 1.021, 13.394], [7.614, 9.796, 6.272], [3.198, 8.731, 6.781], [0.568, 2.601, 8.848], [2.863, 2.365, 12.961], [9.346, 1.275, 5.484], [1.298, 2.484, 13.292], [1.461, 1.271, 8.856], [9.196, 4.045, 5.615], [5.063, 10.442, 13.72], [6.375, 6.592, 9.966], [6.808, 9.178, 12.146], [6.15, 9.936, 8.427], [1.002, 10.329, 8.275], [7.935, 5.399, 12.461], [3.392, 6.002, 7.657], [3.493, 7.612, 7.934], [9.147, 4.702, 11.655], [0.441, 7.893, 5.981], [5.853, 1.203, 6.466], [0.282, 7.858, 7.622], [1.754, 5.787, 7.724], [6.083, 5.442, 6.923], [7.32, 7.897, 9.894], [5.541, 0.623, 11.012], [0.398, 6.431, 8.433], [9.341, 2.633, 6.404], [6.939, 5.656, 11.193], [3.846, 2.567, 10.42], [2.081, 8.043, 5.709], [0.166, 2.857, 7.306], [4.703, 9.292, 6.299], [3.141, 3.961, 9.888], [6.062, 10.117, 6.811], [10.09, 9.16, 5.4], [5.347, 3.044, 12.798], [6.029, 2.026, 8.926], [1.924, 8.265, 13.468], [9.2, 10.286, 6.175], [0.863, 9.446, 9.61], [1.605, 3.738, 9.423], [1.05, 8.186, 10.556], [9.614, 5.577, 7.837], [8.647, 2.134, 12.044], [3.975, 3.109, 11.996], [9.792, 2.76, 9.825], [6.267, 6.156, 8.366], [4.856, 7.542, 18.867], [4.55, 5.86, 6.456], [4.169, 9.144, 11.631], [10.116, 6.56, 5.469], [7.469, 5.895, 6.15], [5.995, 3.833, 6.927], [8.076, 2.392, 7.384], [6.378, 0.573, 9.62], [7.791, 1.455, 14.582], [9.087, 5.544, 6.26], [9.646, 3.205, 11.375], [3.85, 4.76, 8.627], [9.322, 8.662, 11.427], [3.181, 7.286, 12.988], [4.92, 6.886, 10.611], [3.748, 7.608, 11.423], [6.465, 2.39, 7.409], [7.449, 4.531, 13.771], [0.235, 6.847, 9.98], [7.866, 9.055, 10.882], [6.319, 4.814, 19.779], [9.646, 8.452, 18.096], [4.593, 0.466, 21.591], [8.085, 1.728, 23.17], [2.456, 9.519, 14.408], [1.07, 5.156, 19.272], [3.205, 2.923, 17.268], [6.331, 2.879, 23.599], [2.492, 6.629, 18.878], [4.293, 9.977, 15.519], [9.831, 4.313, 22.068], [9.81, 9.608, 19.918], [4.592, 5.716, 21.586], [9.838, 0.437, 23.544], [1.081, 0.471, 21.586], [4.587, 6.975, 23.167], [2.482, 1.568, 18.719], [0.628, 7.583, 14.142], [9.84, 8.129, 23.597], [8.088, 8.444, 21.784], [4.59, 8.442, 21.778], [6.249, 10.172, 19.823], [10.039, 0.348, 16.386], [4.586, 1.728, 23.17], [4.513, 4.728, 17.708], [4.404, 5.701, 19.482], [3.152, 1.204, 16.011], [6.383, 3.615, 17.72], [6.24, 9.703, 16.071], [1.082, 1.728, 23.169], [10.207, 6.628, 18.739], [1.082, 3.195, 21.777], [1.084, 6.979, 23.164], [2.91, 9.747, 19.952], [8.828, 8.186, 16.257], [8.276, 0.768, 19.49], [6.341, 0.438, 23.542], [4.585, 3.19, 21.775], [2.834, 5.686, 23.529], [9.838, 9.565, 22.07], [8.081, 5.721, 21.587], [2.833, 4.309, 22.065], [8.082, 3.194, 21.779], [1.076, 5.719, 21.584], [2.936, 4.638, 15.635], [2.874, 4.399, 19.994], [1.451, 3.977, 17.652], [8.245, 10.174, 15.771], [10.085, 5.464, 15.824], [2.835, 8.126, 23.595], [4.804, 2.337, 18.414], [4.443, 0.651, 19.432], [7.842, 5.001, 17.558], [6.336, 5.686, 23.543], [9.796, 4.456, 19.977], [6.335, 8.127, 23.6], [3.01, 8.431, 18.213], [6.34, 9.561, 22.073], [8.093, 0.47, 21.588], [1.011, 0.393, 19.445], [8.282, 5.708, 19.359], [6.334, 4.313, 22.07], [7.414, 2.255, 18.644], [9.832, 2.88, 23.597], [2.835, 0.436, 23.537], [8.086, 6.976, 23.171], [2.834, 2.877, 23.595], [8.15, 10.032, 17.903], [10.051, 1.644, 19.382], [1.087, 8.445, 21.773], [9.831, 5.687, 23.539], [2.838, 9.561, 22.07], [4.361, 10.01, 17.788], [2.516, 7.49, 10.414], [7.865, 7.603, 18.914], [1.219, 0.533, 15.361], [1.044, 2.925, 14.848], [1.198, 8.783, 12.079], [5.909, 3.199, 15.859], [9.006, 9.71, 13.93], [8.411, 6.726, 13.334], [1.134, 9.275, 18.026], [9.092, 0.955, 13.294], [1.062, 4.562, 15.775], [9.633, 8.119, 13.174], [6.584, 2.91, 14.159], [6.249, 6.754, 15.948], [6.342, 8.724, 17.984], [0.602, 3.267, 12.097], [8.195, 6.116, 15.548], [4.397, 6.035, 15.872], [3.622, 8.074, 16.291]]}, "structure_after_r2SCAN": {"cell_angstrom": [10.5, 10.5, 29.0], "elements": "O O Si O O O O Si Si O O Si O O O Si O O Si Si Si O O Si O O O Si O O Si Si O O O O O Si Si O O O Si Si O O Si O O Si O O O O O O O O O Si O Si Si O O O O Si Si O O Si O Hf O Hf O Hf Hf O O Hf Hf O O O O Hf O O O O O O O Hf O Hf O Hf O Hf O O Hf O O Hf O O O Hf O Hf O O O O O Hf O O O Hf O O O O Hf Hf O Hf Hf Hf O O O Hf O O O O O Hf O O O In O O O O O O Ga Ga Ga Ga O In O In In O", "tags": "01110100010100111001001000001100110001001010111011101010000110101111011111221112112122221122211211111212211122222222111112111212122112122221122211111111111111111111", "positions_angstrom": [[2.293, 9.936, 7.375], [7.797, 0.022, 10.151], [5.336, 9.966, 12.146], [3.352, 4.434, 11.405], [10.026, 10.475, 7.58], [0.517, 0.69, 13.17], [7.614, 9.796, 6.272], [3.198, 8.731, 6.781], [0.568, 2.601, 8.848], [2.899, 2.072, 12.779], [9.346, 1.275, 5.484], [1.334, 2.132, 13.117], [1.461, 1.271, 8.856], [9.196, 4.045, 5.615], [4.942, 10.522, 13.596], [6.384, 6.502, 9.955], [6.802, 9.243, 12.185], [6.15, 9.936, 8.427], [1.002, 10.329, 8.275], [7.951, 5.227, 12.29], [3.392, 6.002, 7.657], [3.493, 7.612, 7.934], [9.275, 4.596, 11.635], [0.441, 7.893, 5.981], [5.853, 1.203, 6.466], [0.282, 7.858, 7.622], [1.754, 5.787, 7.724], [6.083, 5.442, 6.923], [7.214, 7.879, 9.967], [5.39, 0.508, 10.908], [0.398, 6.431, 8.433], [9.341, 2.633, 6.404], [7.057, 5.412, 10.951], [3.768, 2.471, 10.226], [2.081, 8.043, 5.709], [0.166, 2.857, 7.306], [4.703, 9.292, 6.299], [3.108, 3.92, 9.831], [6.062, 10.117, 6.811], [10.09, 9.16, 5.4], [5.382, 2.839, 12.509], [6.029, 2.026, 8.926], [1.86, 8.007, 13.403], [9.2, 10.286, 6.175], [0.947, 9.415, 9.603], [1.553, 3.775, 9.405], [1.149, 8.115, 10.485], [9.614, 5.577, 7.837], [8.635, 2.053, 12.02], [3.954, 2.901, 11.825], [9.762, 2.665, 9.782], [6.267, 6.156, 8.366], [4.821, 7.161, 18.479], [4.55, 5.86, 6.456], [4.194, 8.94, 11.688], [10.116, 6.56, 5.469], [7.469, 5.895, 6.15], [5.995, 3.833, 6.927], [8.076, 2.392, 7.384], [6.337, 0.565, 9.6], [7.759, 1.198, 14.369], [9.087, 5.544, 6.26], [9.672, 3.078, 11.336], [3.85, 4.76, 8.627], [9.276, 8.677, 11.39], [3.138, 7.043, 12.952], [4.97, 6.657, 10.726], [3.771, 7.42, 11.434], [6.465, 2.39, 7.409], [7.388, 4.341, 13.557], [0.247, 6.826, 9.979], [7.812, 9.057, 10.889], [6.238, 4.401, 19.408], [9.563, 8.103, 17.714], [4.485, 0.091, 21.217], [7.977, 1.353, 22.796], [2.368, 9.282, 14.304], [0.974, 4.855, 18.957], [3.075, 2.614, 17.032], [6.223, 2.504, 23.225], [2.43, 6.316, 18.652], [4.175, 9.773, 15.289], [9.723, 3.939, 21.694], [9.692, 9.214, 19.529], [4.484, 5.341, 21.212], [9.73, 0.063, 23.17], [0.974, 0.096, 21.213], [4.479, 6.601, 22.793], [2.316, 1.257, 18.385], [0.556, 7.327, 14.036], [9.733, 7.754, 23.223], [7.98, 8.069, 21.41], [4.482, 8.068, 21.405], [6.168, 9.91, 19.563], [9.932, -0.049, 16.354], [4.478, 1.353, 22.796], [4.408, 4.388, 17.343], [4.314, 5.338, 19.117], [3.053, 0.96, 15.786], [6.292, 3.221, 17.365], [6.142, 9.324, 15.633], [0.975, 1.354, 22.795], [10.122, 6.243, 18.281], [0.974, 2.82, 21.404], [0.976, 6.604, 22.79], [2.83, 9.4, 19.585], [8.63, 7.82, 15.926], [8.111, 0.325, 19.103], [6.234, 0.063, 23.168], [4.477, 2.815, 21.401], [2.726, 5.311, 23.155], [9.73, 9.191, 21.697], [7.973, 5.347, 21.213], [2.726, 3.934, 21.691], [7.974, 2.82, 21.406], [0.969, 5.344, 21.21], [2.809, 4.322, 15.267], [2.785, 4.012, 19.61], [1.317, 3.711, 17.322], [8.088, 9.975, 15.546], [9.948, 4.997, 15.212], [2.727, 7.751, 23.221], [4.7, 2.011, 18.136], [4.408, 0.267, 19.082], [7.764, 4.603, 17.191], [6.228, 5.311, 23.169], [9.714, 4.102, 19.621], [6.227, 7.753, 23.227], [2.956, 8.079, 17.89], [6.233, 9.186, 21.699], [7.985, 0.096, 21.215], [0.875, 0.044, 19.066], [8.193, 5.317, 18.99], [6.226, 3.938, 21.696], [7.346, 1.734, 18.016], [9.725, 2.505, 23.223], [2.727, 0.062, 23.164], [7.979, 6.601, 22.797], [2.726, 2.503, 23.221], [7.933, 9.547, 17.582], [9.891, 1.243, 19.119], [0.979, 8.071, 21.399], [9.724, 5.312, 23.165], [2.73, 9.187, 21.696], [4.278, 9.68, 17.427], [2.591, 7.374, 10.354], [7.787, 7.185, 18.559], [1.064, 0.255, 15.244], [1.018, 2.507, 14.684], [1.195, 8.593, 12.03], [5.797, 2.91, 15.513], [9.076, 9.512, 13.851], [8.3, 6.594, 13.128], [1.076, 8.859, 17.678], [9.099, 0.692, 13.076], [0.959, 4.22, 15.478], [9.589, 7.917, 13.058], [6.581, 2.65, 13.872], [6.134, 6.372, 15.724], [6.32, 7.927, 17.22], [0.648, 3.018, 11.993], [8.105, 5.754, 15.256], [4.235, 5.711, 15.508], [3.568, 7.712, 15.976]]}, "run_times": ["melt and quench of 2 cells with the learned potential PET-MAD, 64 runs (164 atoms): 2,065 to 4,685 s each on 4 vCPUs (AMD EPYC, Intel Xeon).", "r²SCAN relaxation, 128 runs (164 atoms): 97 to 764 s each on 16 vCPUs (AMD EPYC, Intel Xeon).", "HSE06 single point, 4 runs (164 atoms): 404 to 773 s each on 16 vCPUs (AMD EPYC, Intel Xeon)."]}